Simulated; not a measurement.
{"formula": "Fr3CoO3", "space_group": "P2_1/m", "property": "orbital make-up of the electronic states", "method": {"name": "r²SCAN+U+rVV10 (U = 2.3 eV on Co), with Löwdin's projections of the states", "program": "our DFT code", "known_error": "In our tests on eleven compounds of Cr to Ni, VASP's U, which acts on other orbitals than our DFT code's, gave the d states 1 to 9 points more of the valence edge, in one made the lowest empty state another band's, and moved the d states' centre up by up to 0.4 eV and the anion's p down by up to 0.6 in the five where those were compared, while another choice of orbitals often changes a share by 10 to 60% of itself."}, "notes": ["Our DFT code projects the states on free atoms' orbitals, made orthogonal by Löwdin's method, and our own script averages over energy, so counts and shares are approximate.", "A shell's centre is the mean energy of the middle 80% of its filled states, over all its element's atoms, and its marks are the means around their 10% and 90% points. Its count includes its share of the bonds, so a formally empty shell has one too.", "What a shell has below the lowest energy that is counted, as in the 2s bands of N, O and F, is left out, so its count can be short.", "Energies are from the valence-band top, and states are counted down to −12 eV. A shell may have gaps between its marks, so its centre is a mean and needn't be a level. Weight in a distant band can pull a mark far out, and the centre too.", "The U lowers the filled states of the shell that it acts on and raises the empty ones, so these figures depend on its size.", "The shares of the highest filled and the lowest empty state are means over any states that are degenerate with them. Those within 0.3 eV can differ, since a flatter band nearby can outweigh that state.", "The rest of the states lies in shells that aren't named, such as most elements' outer s, or in no orbital, as between the atoms. At the lowest empty state it is so large that the named shells are a poor description. Most metals' empty p shells aren't projected on, so their neighbours' counts and shares take in part of that weight.", "The values leave out spin–orbit coupling.", "The remaining notes are on the crystal's structure and ground state.", "Nearly all the compounds of Fr from which the hull is built are copies of like elements' compounds, so a missing competing phase is likelier than usual.", "In our tests on oxides, the gap in r²SCAN with a U missed measured ones by 0.5 eV on average, and was about as often too wide as too narrow.", "r²SCAN+U+rVV10 can choose the wrong magnetic order, or give one to a crystal that really has none."], "caution": "The crystal's structure or ground state is in some doubt; see the notes after the results.", "values": {"filled_shells": {"Co 3d": {"electrons_per_atom": 6.9, "centre_eV": -4.3, "lower_mark_eV": -6.0, "upper_mark_eV": -1.2}, "O 2p": {"electrons_per_atom": 5.2, "centre_eV": -1.89, "lower_mark_eV": -4.3, "upper_mark_eV": -0.5}}, "shares_within_0.3_eV_of_the_valence_band_top_percent": {"O 2p": 74, "Co 3d": 20, "the rest": 6}, "shares_within_0.3_eV_of_the_conduction_band_bottom_percent": {"Co 3d": 73, "O 2p": 20, "the rest": 7}, "shares_of_the_highest_filled_state_percent": {"O 2p": 75, "Co 3d": 20, "the rest": 6}, "shares_of_the_lowest_empty_state_percent": {"Co 3d": 6, "O 2p": 2, "the rest": 92}}, "structure": {"cell": {"a": 7.694, "b": 6.157, "c": 7.912, "beta": 101.52}, "sites": [["Fr", "2e", 0.0967, 0.25, 0.3051], ["Fr", "2e", 0.6244, 0.25, 0.4099], ["Fr", "2e", 0.6776, 0.25, 0.9192], ["Co", "2e", 0.2008, 0.25, 0.7792], ["O", "2e", 0.2932, 0.25, 1.002], ["O", "2e", 0.3573, 0.25, 0.6383], ["O", "2e", 0.9729, 0.25, 0.6828]], "relaxed_in": "r²SCAN+U+rVV10 (U = 2.3 eV on Co)", "starting_structure": "a guess, made by putting other elements into another crystal's structure, with its cell estimated from like compounds, by learned potentials and a fit to DFT's volumes"}, "ground_state": {"method": "r²SCAN+U+rVV10", "program": "our DFT code", "energy_above_hull_meV_per_atom": 0, "magnetic_order": "antiferromagnetic"}, "notes_on_the_results": {"notes": ["The remaining notes are on the crystal's structure and ground state.", "The electrons with a U may settle in several states, and this is the lowest that a search found in this cell."]}, "run_times": {"this_property": ["Our DFT code, r²SCAN+U+rVV10 single point with density of states (28 atoms, 36 k-points, 252-point k-mesh for the density of states, spin-polarised): 6.6 min on 16 vCPUs (Intel Xeon)."]}}